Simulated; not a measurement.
{"formula": "Sc5GeSe5", "space_group": "C2/m", "property": "surface energy and work function", "of": {"face": "(0 1 0)", "termination": "Sc5GeSe5, with Sc5GeSe5 at 2.73 Å beneath it as cut"}, "method": {"name": "r²SCAN on a slab", "program": "dft", "known_error": "In our r²SCAN tests, work functions were 0.2 eV too low on average and up to 0.7 (37 faces of 16 crystals), and five elements' mean surface energies within 21% of measurement; compounds' are untested."}, "notes": ["The surface stress is rough: in our test on one face of a metal, it went from 0.8 to 1.9 N/m with the mesh and the thickness.", "The cut breaks 9.0 Sc–Se (2.73 Å) and 2.2 Sc–Ge (2.72 Å) bonds per nm², for the two new faces together.", "The slab is bare and stoichiometric. A learned potential (PET-OMat) chose its cut and starting positions, from which r²SCAN relaxed it. A reconstruction may have been missed, and no other thickness was tried."], "values": {"surface_energy_J_per_m2": 0.54, "work_function_eV": 3.82, "tensile_surface_stress_averaged_over_directions_N_per_m": 1.3, "outer_atoms_move_out_from_slab_middle_A": {"Se": {"least": 0.09, "greatest": 0.37}, "Sc": -0.16, "Ge": 0.09}}, "structure": {"cell": {"a": 12.214, "b": 5.449, "c": 7.696, "beta": 108.43}, "sites": [["Sc", "2a", 0, 0, 0], ["Sc", "4i", 0.3383, 0, 0.6698], ["Sc", "4i", 0.3407, 0, 0.1707], ["Ge", "2b", 0, 0.5, 0], ["Se", "2d", 0, 0.5, 0.5], ["Se", "4i", 0.1699, 0, 0.3341], ["Se", "4i", 0.1697, 0, 0.8365]], "relaxed_in": "r²SCAN", "starting_structure": "a calculated one from the Alexandria database", "slab": {"atoms": 44, "thickness_A": 10.9, "surface_cell": {"a": 7.7, "b": 12.21, "gamma": 108.3}}}, "ground_state": {"method": "r²SCAN", "program": "dft", "energy_above_hull_meV_per_atom": 0, "magnetic_order": "none"}, "run_times": {"this_property": ["The learned potential PET-OMat, first guess at the structure, which DFT may not use (11 atoms): 10 s on 4 vCPUs (Intel Xeon).", "The learned potential PET-OMat, screening and relaxations of candidate slabs, 3 runs (at most 112 atoms): from 23 s (1 face) to 2.2 min (15 faces) on 16 vCPUs, summing to 3.1 min.", "r²SCAN relaxation in a fixed cell, 3 runs (cell with vacuum): from 50 s (44 atoms, 24 k-points, 4 steps) to 64 s (44 atoms, 15 k-points, 4 steps) on 16 vCPUs (AMD EPYC), summing to 2.8 min.", "r²SCAN single point (44 atoms, 40 k-points, cell with vacuum): 5 s on one H100 GPU.", "r²SCAN single point, 2 runs (11 atoms): 3.9 min (1,200 k-points) and 6.2 min (960 k-points) on 4 vCPUs (Intel Xeon).", "r²SCAN single point, 3 runs: from 48 s (22 atoms, 100 k-points, cell with vacuum) to 1.8 min (44 atoms, 54 k-points, cell with vacuum) on 16 vCPUs (AMD EPYC), summing to 4.0 min.", "Together these used 3.3 vCPU-hours and 5 s of an H100.", "These runs were for 3 cuts of its faces together."]}}